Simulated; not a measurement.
{"formula": "ZnSc2S4", "space_group": "Fd-3m", "property": "phonon spectrum", "method": {"name": "harmonic phonons by finite displacements in r²SCAN", "program": "The DFT code for the forces and phonopy 4.13 for the interpolation, with our own scripts for the force constants and sums", "known_error": "In our tests of r²SCAN on insulators without moments, the highest optical frequency at Γ, without any longitudinal shift, was typically 1.3% from the measured one (91 crystals) and the entropy at 298 K 1.2% (62), with nine in ten within about 6 and 4%, but one soft polar mode was 30% too low."}, "notes": ["The force constants are from frozen waves at 3 distinct wavevectors, on a superlattice that is at least 14 Å across.", "The LO–TO splitting is from Born charges and ε∞ found by perturbation theory with r²SCAN.", "The optical frequencies at Γ are without the shift of the longitudinal modes.", "The sums over the modes are given whether or not the crystal survives to each temperature, and leave out anharmonicity and thermal expansion.", "An instability between the calculated wavevectors could be missed, as could a weak one to a uniform strain.", "The Debye temperature is that of a Debye spectrum with the same mean frequency, and can lie far from the usual one, which rests on the sound waves.", "The dispersion's lines are in the reciprocal axes of the conventional cell, and run from Γ up to the wave that doubles the primitive cell. A point with * is interpolated, which is least sure for the lowest branches, and can make a real mode imaginary. At ζ = 0 the longitudinal modes have their shift for that direction."], "caution": "The crystal's structure or ground state is in some doubt; see the notes after the results.", "structure": {"origin_choice": 2, "cell": {"a": 10.491}, "sites": [["Zn", "8a", 0.125, 0.125, 0.125], ["Sc", "16d", 0.5, 0.5, 0.5], ["S", "32e", 0.2545, 0.2545, 0.2545]], "relaxed_in": "r²SCAN", "starting_structure": "a calculated one from the Materials Project"}, "values": {"has_imaginary_modes": false, "highest_frequency_cm-1": 404, "optical_frequencies_at_gamma_cm-1": [101, 101, 101, 114, 114, 114, 131, 131, 131, 156, 156, 209, 209, 209, 214, 214, 236, 236, 236, 242, 242, 242, 245, 245, 245, 264, 264, 264, 274, 274, 293, 316, 316, 316, 346, 346, 346, 367, 379], "highest_longitudinal_frequency_at_gamma_cm-1": 400, "frequencies_at_zone_boundary_cm-1": {"L": [69, 69, 85, 85, 95, 111, 113, 113, 132, 141, 141, 172, 173, 173, 178, 209, 209, 215, 215, 219, 237, 237, 239, 251, 251, 252, 252, 256, 267, 267, 281, 281, 302, 310, 310, 318, 324, 324, 338, 356, 359, 404], "X": [83, 83, 92, 92, 114, 114, 115, 115, 133, 133, 165, 165, 167, 167, 185, 185, 213, 213, 219, 219, 236, 236, 248, 248, 253, 253, 258, 258, 263, 263, 286, 286, 308, 308, 322, 322, 329, 329, 347, 347, 362, 362]}, "dispersion_cm-1": {"(ζ, 0, 0)": {"ζ = 0": [0, 0, 0, 101, 101, 101, 114, 114, 116, 131, 131, 131, 156, 156, 209, 209, 209, 214, 214, 236, 236, 242, 242, 242, 245, 245, 245, 264, 264, 264, 274, 274, 293, 303, 316, 316, 316, 346, 346, 367, 379, 400], "ζ = 1/2*": [56, 56, 94, 98, 98, 110, 112, 118, 118, 120, 140, 140, 148, 174, 206, 206, 212, 213, 219, 238, 238, 240, 243, 243, 252, 252, 252, 252, 267, 271, 271, 271, 298, 310, 310, 310, 331, 341, 341, 361, 368, 389], "ζ = 1": [83, 83, 92, 92, 114, 114, 115, 115, 133, 133, 165, 165, 167, 167, 185, 185, 213, 213, 219, 219, 236, 236, 248, 248, 253, 253, 258, 258, 263, 263, 286, 286, 308, 308, 322, 322, 329, 329, 347, 347, 362, 362]}, "(ζ, ζ, 0)": {"ζ = 0": [0, 0, 0, 101, 101, 101, 114, 114, 116, 131, 131, 131, 156, 156, 209, 209, 209, 214, 214, 236, 236, 242, 242, 242, 245, 245, 245, 264, 264, 264, 274, 274, 293, 303, 316, 316, 316, 346, 346, 367, 379, 400], "ζ = 1/2*": [63, 79, 90, 102, 103, 108, 111, 118, 125, 125, 137, 154, 164, 178, 199, 205, 210, 214, 219, 227, 228, 237, 246, 247, 250, 253, 255, 255, 265, 266, 280, 282, 302, 304, 312, 322, 327, 328, 338, 356, 363, 393], "ζ = 1": [83, 83, 92, 92, 114, 114, 115, 115, 133, 133, 165, 165, 167, 167, 185, 185, 213, 213, 219, 219, 236, 236, 248, 248, 253, 253, 258, 258, 263, 263, 286, 286, 308, 308, 322, 322, 329, 329, 347, 347, 362, 362]}, "(ζ, ζ, ζ)": {"ζ = 0": [0, 0, 0, 101, 101, 101, 114, 114, 116, 131, 131, 131, 156, 156, 209, 209, 209, 214, 214, 236, 236, 242, 242, 242, 245, 245, 245, 264, 264, 264, 274, 274, 293, 303, 316, 316, 316, 346, 346, 367, 379, 400], "ζ = 1/4*": [43, 43, 89, 98, 99, 99, 115, 115, 119, 130, 130, 132, 165, 165, 210, 210, 214, 215, 215, 228, 237, 237, 243, 244, 244, 252, 252, 259, 269, 269, 271, 271, 291, 307, 312, 312, 331, 337, 337, 363, 370, 402], "ζ = 1/2": [69, 69, 85, 85, 95, 111, 113, 113, 132, 141, 141, 172, 173, 173, 178, 209, 209, 215, 215, 219, 237, 237, 239, 251, 251, 252, 252, 256, 267, 267, 281, 281, 302, 310, 310, 318, 324, 324, 338, 356, 359, 404]}}, "density_of_states": {"bin_width_cm-1": 25, "percent_of_modes": [0, 1, 2, 7, 12, 5, 6, 4, 11, 13, 13, 4, 10, 7, 5, 2, 0]}, "mean_frequency_cm-1": 222, "mean_frequency_by_element_cm-1": {"Zn": 139, "Sc": 215, "S": 247}, "debye_temperature_of_the_mean_frequency_K": 426, "widest_gap_cm-1": 0, "zero_point_energy_meV_per_atom": 41.3, "vibrational_free_energy_meV_per_atom": {"50 K": 41, "100 K": 39, "200 K": 25, "298 K": 2, "600 K": -110, "1000 K": -318}, "vibrational_entropy_J_per_K_mol_atoms": {"50 K": 1.7, "100 K": 7.1, "200 K": 18.4, "298 K": 26.9, "600 K": 43.4, "1000 K": 55.9}, "isochoric_heat_capacity_J_per_K_mol_atoms": {"50 K": 4.2, "100 K": 12.0, "200 K": 19.9, "298 K": 22.4, "600 K": 24.3, "1000 K": 24.7}, "isochoric_specific_heat_at_298_K_J_per_g_K": 0.554, "mean_on_site_force_constant_N_per_m": {"Zn": 89, "Sc": 143, "S": 126}, "rms_displacement_along_one_axis_at_298_K_Å": {"Zn": 0.097, "Sc": 0.088, "S": 0.086}, "rms_displacement_along_one_axis_at_0_K_Å": {"Zn": 0.047, "Sc": 0.047, "S": 0.05}}, "ground_state": {"method": "r²SCAN", "program": "dft", "energy_above_hull_meV_per_atom": 3, "magnetic_order": "none"}, "notes_on_the_results": {"notes": ["The zone's boundary is listed only where a wave doubles the cell. The softest mode there has 43% of its kinetic energy on S, 38% on Sc and 19% on Zn, and moves the atoms mostly across the wavevector.", "The spectrum has no gap wider than 6 cm⁻¹.", "The remaining notes are on the crystal's structure and ground state.", "Learned potentials relaxed some other structures of this formula and put them higher, and DFT didn't calculate them, so one may still be lower.", "At its size, the gap in r²SCAN is typically 20 to 40% too narrow, by our tests, and can be under half the real one."]}, "run_times": {"this_property": ["r²SCAN single point (14 atoms, 6×6×6 k-mesh): 16 s on 4 vCPUs (AMD EPYC).", "r²SCAN single point, 14 runs: from 23 s (14 atoms, 6×6×6 k-mesh) to 82 s (28 atoms, 108 k-points) on 16 vCPUs (AMD EPYC), summing to 12 min.", "r²SCAN DFPT permittivity and Born charges with their ground state (14 atoms, 5×5×5 k-mesh, further k-points of its own for the field's response): 22 s on 16 vCPUs (AMD EPYC).", "phonopy, phonon spectrum and thermal properties from given force constants (14 atoms): 4 s on 4 vCPUs (Intel Xeon).", "phonopy, phonon density of states from given force constants (14 atoms): 2 s on 4 vCPUs (Intel Xeon).", "phonopy, phonon dispersion from given force constants (14 atoms): 2 s on 4 vCPUs (Intel Xeon).", "Together these used 3.3 vCPU-hours."]}}